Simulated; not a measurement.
{"formula": "Na2AsI5", "space_group": "Cm", "property": "relaxed structure and formation energy", "method": {"name": "r²SCAN+rVV10", "program": "our DFT code"}, "notes": ["DFT took every step of the relaxation. No distortion of lower symmetry was looked for, except any that an order of spins or orbitals brings, so the crystal may be unstable against one.", "The values with spin–orbit coupling rest on a further run, with no atom moved. All the others leave it out. In our tests on six compounds, our DFT code and VASP differed by 0.01 eV per atom on average in the coupling's effect on the formation energy.", "The hull is built from a list of measured and predicted phases of these elements, in the same method. Most of those were relaxed by a learned potential and then loosely by DFT, which in a few left the potential's cell as it was.", "A label such as I1 counts that element's sites, in the structure's order.", "The formation energy is relative to bcc Na, grey As and solid I₂.", "Our list of phases has no other structure of this formula, so none was compared.", "The gap of a halide in r²SCAN+rVV10 is typically 25 to 35% too narrow, by our tests.", "With spin–orbit coupling a gap in r²SCAN+rVV10 is usually too narrow, so it needn't be nearer the real one than the gap without."], "caution": "Some of these results are doubtful; see the notes after them.", "values": {"formation_energy_eV_per_atom": -0.737, "energy_above_hull_meV_per_atom": 98, "cohesive_energy_eV_per_atom": 2.31, "band_gap_eV": 1.23, "gap_is_direct": false, "least_direct_gap_eV": 1.31, "density_g_per_cm3": 4.02, "volume_Å3_per_atom": 38.96, "magnetic_order": "none", "formation_energy_with_spin_orbit_eV_per_atom": -0.726, "band_gap_with_spin_orbit_eV": 1.03, "least_direct_gap_with_spin_orbit_eV": 1.09, "dimensions_of_bonding": 3, "is_polar": true, "nearest_neighbours_Å": {"As–I": 2.66, "Na–I": 3.08}, "neighbours": {"Na": "5 I at 3.08 to 3.25 Å [distorted NaI₅ square pyramid]", "As": "5 I (1 at 2.66, 1 at 2.86 and 3 at 2.87 Å) [AsI₅ square pyramid]", "I1": "1 As at 2.66 Å and 2 Na at 3.25 Å", "I2": "1 As at 2.86 Å and 2 Na at 3.08 Å", "I3": "1 As at 2.87 Å and 2 Na at 3.21 Å", "I4": "1 As at 2.87 Å and 2 Na at 3.09 and 3.13 Å"}, "lowest_mixture_of_other_formulas": [{"formula": "AsI3", "space_group": "R-3", "share_of_atoms": 0.5, "formation_energy_eV_per_atom": -0.198, "structure_is_from": "the Materials Project"}, {"formula": "NaI", "space_group": "Fm-3m", "share_of_atoms": 0.5, "formation_energy_eV_per_atom": -1.472, "structure_is_from": "the Materials Project"}], "energy_above_that_mixture_meV_per_atom": 98, "lower_form_from_a_second_start": {"space_group": "Cm", "cell": {"a": 10.567, "b": 10.981, "c": 5.944, "beta": 117.36}, "sites": [["Na", "4b", 0, 0.2197, 0], ["As", "2a", 0.1742, 0, 0.5841], ["I", "2a", 0.2498, 0, 1.2204], ["I", "2a", 0.4852, 0, 0.9434], ["I", "2a", 0.8835, 0, 0.262], ["I", "4b", 0.1652, 0.2614, 0.6231]]}}, "structure": {"cell": {"a": 11.501, "b": 10.224, "c": 6.168, "beta": 120.75}, "sites": [["Na", "4b", 0, 0.215, 0], ["As", "2a", 0.207, 0, 0.6158], ["I", "2a", 0.2226, 0, 1.0609], ["I", "2a", 0.4945, 0, 0.8335], ["I", "2a", 0.9188, 0, 0.2786], ["I", "4b", 0.2012, 0.28, 0.5695]], "relaxed_in": "r²SCAN+rVV10", "before_relaxation": {"source": "a calculated one from the Alexandria database", "space_group": "Cm", "cell": {"a": 11.68, "b": 11.27, "c": 6.681, "beta": 121.53}, "sites": [["Na", "4b", 0, 0.2302, 0], ["As", "2a", 0.2101, 0, 0.5909], ["I", "2a", 0.1572, 0, 0.9339], ["I", "2a", 0.4985, 0, 0.8721], ["I", "2a", 0.9315, 0, 0.2016], ["I", "4b", 0.2109, 0.2554, 0.5489]]}}, "notes_on_the_results": {"notes": ["The crystal's relaxation moved far from the starting structure.", "Through its 5 I, Na shares edges with 1 Na and 2 As, and corners with 3 Na (Na–I–Na 142 to 146°) and 1 As. Through its 5 I, As shares edges with 4 Na, and corners with 2 Na.", "Started from a learned potential's guess instead, DFT relaxes the crystal into another form, with space group Cm and 38.28 Å³ per atom, which is 6 meV per atom lower, and which the energy above the hull doesn't count.", "Neighbours in that form: Na has 6 I at 3.09 to 3.45 Å [distorted NaI₆ trigonal prism]. As has 5 I at 2.63 to 2.98 Å [AsI₅ square pyramid]. I1 has 1 As at 2.63 Å and 2 Na at 3.36 Å. I2 has 1 As at 2.98 Å and 2 Na at 3.09 Å. I3 has 1 As at 2.77 Å and 2 Na at 3.39 Å. I4 has 1 As at 2.88 Å and 3 Na (1 at 3.21, 1 at 3.32 and 1 at 3.45 Å).", "The other values and the later notes are of the crystal, and not of that form.", "No moments survive from a start with parallel spins.", "The band gap is indirect, from the zone-boundary point k = (0.5, 0.5, 0) to a point near k = (0.55, 0, −0.5). The least direct gap lies at a point near k = (1, 0.35, −0.5). Here k is in the reciprocal axes of the conventional cell."], "on_the_method": {"known_error": "On compounds with a large volume per atom in our tests, it missed measured formation enthalpies by 0.06 eV per atom and volumes by 1.7% on average. Its competing phases and elements may have used any of our builds. Put on one zero, their energies agreed within 0.13 meV per atom in nine of ten, but about one magnetic run in fifty ended in another state."}}, "run_times": {"relaxation_and_ground_state": ["The learned potential PET-MAD, first guess at the structure, which DFT may not use (8 atoms): 8 s on 4 vCPUs (Intel Xeon).", "Our DFT code, r²SCAN+rVV10 single point, 3 runs (8 atoms, 24 k-points): from 13 s to 50 s (spin-polarised) on 4 vCPUs (Intel Xeon), summing to 1.8 min.", "Our DFT code, r²SCAN+rVV10 relaxation, 4 runs (8 atoms): from 15 s (24 k-points, 2 steps) to 2.7 min (24 k-points, 21 steps) on 4 vCPUs (Intel Xeon), summing to 4.3 min.", "Our DFT code, r²SCAN+rVV10 relaxation, 3 runs (8 atoms): from 18 s (36 k-points, 9 steps) to 38 s (150 k-points, 6 steps) on 16 vCPUs (Intel Xeon), summing to 92 s.", "Our DFT code, r²SCAN+rVV10 single point with band energies, 3 runs (8 atoms, 32 k-points): from 16 s (bands at 84 k-points) to 21 s (bands at 64 k-points) on 16 vCPUs (Intel Xeon), summing to 53 s.", "Our DFT code, r²SCAN+rVV10+SOC single point with band energies, 2 runs (8 atoms, 24 k-points): 23 s (bands at 12 k-points) and 35 s (with a search for the band edges over many further k-points) on 16 vCPUs (Intel Xeon).", "Together these used 79 vCPU-minutes."]}}